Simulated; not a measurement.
{"material": "amorphous SiO₂/largely crystalline HfO₂ with an oxide layer of 75% Ca and 25% Sn", "family": "dipole layers between amorphous silica and largely crystalline hafnia", "design": {"dopant": "Sn", "codopant": "Ca", "share": 75}, "added_cations_1e14_per_cm2": {"Ca": 5.44, "Sn": 1.81}, "method": "Learned potentials made this structure. NEP89 quenched the two films, and PET-MAD relaxed them, and then, with every mass set to 25 u, melted the middle of the stack at 5000 K, held it at 3200 K for 4.5 ps, cooled it to 1400 K in 9 ps and then to 100 K, and relaxed it. r²SCAN at 500 eV (PAW, Γ point, dipole correction) then relaxed it for up to 12 steps, towards 0.12 eV/Å. Atoms tagged 0 stayed where the potentials put them, and those tagged 2 moved as one body. The undoped stacks' and crystalline oxides' values were calculated beforehand in the DFT code, with the same PAW files. A threshold shift is the vacuum step of a blank, which is the same stack with a layer of HfO₂, less this stack's.", "check_against_measurements": "This method missed its check: for six elements, differences between mean shifts were 0.32 V off, where 0.25 was allowed and predicting no change gives 0.44. That supports a large change's direction, and not its size. The other quantities are unchecked. No measured shift was compared for Ca. No measured shift was compared for Sn.", "limits": "There is no silicon channel, gate metal or fixed charge, and the layer was put at the interface by hand. The potentials have no explicit long-range electrostatics. PET-MAD's energies favour large dipoles more than r²SCAN's do, so it probably exaggerates differences between layers. The slab's free faces can set its gap. The melt's height is fixed by an assumed volume for each oxide, which the added thickness mostly repeats.", "note": "This is one small glass. Its step scatters from glass to glass by 0.6 to 1.2 V, depending on the layer, so only the mean of many is a prediction. A state's shares are as the DFT code divides it among the atoms, and another division would give other shares.", "zero_of_the_shifts": "The blank only adds HfO₂ to HfO₂, which should shift nothing, yet its vacuum step lies 0.26 ± 0.05 V from that of the stack with no layer, for an unknown cause. So the zero of these shifts is unsure by about that much, and those from the blank were mostly more negative than the measured ones.", "threshold_shift_of_all_cells_V": {"mean": -0.666, "standard_error": 0.08, "cells": 123, "mean_from_the_stack_with_no_layer": -0.394}, "r2SCAN": {"vacuum_step_hafnia_less_silica_eV": -1.351, "slab_gap_eV": 4.053, "highest_filled_state_shares": {"Si": 0.01, "O": 0.95, "Hf": 0.02, "Ca": 0.02, "Sn": 0.0}, "lowest_empty_state_shares": {"Si": 0.02, "O": 0.61, "Hf": 0.11, "Ca": 0.07, "Sn": 0.2}, "threshold_shift_V": -0.582, "largest_force_left_eV_per_angstrom": 1.059, "dopants": {"Ca": {"effective_coordination_number": 4.56, "oxygen_bond_angstrom": 2.306, "share_of_its_oxygens_on_Si": 0.68, "share_of_its_oxygens_on_Hf": 0.32}, "Sn": {"effective_coordination_number": 4.42, "oxygen_bond_angstrom": 1.986, "share_of_its_oxygens_on_Si": 0.33, "share_of_its_oxygens_on_Hf": 0.67}}, "Si_O_Si_bridges": 43, "oxygens_on_one_Si": 11, "O_O_bonds": 0}, "structure_from_the_learned_potentials": {"cell_angstrom": [10.5, 10.5, 29.0], "elements": "Si O O O O Si Si O O O Si O Si O O Si Si O Si Si O O O O O O O Si O O Si O O O O O O O Si O Si Si O O Si O Si O O O O Si O O O O Si O O O Si O O Si O O Si O O Si Si Si O Hf Hf O O O O O O O O Hf O Hf O O O O O Hf O Hf O Hf O O O O O Hf Hf O O Hf Hf O O O O O Hf Hf O O O O Hf Hf O O O O Hf Hf O O O O Hf Hf O O Hf Hf O Hf Hf O O O Hf O Ca Ca O O Sn O O Ca O Ca O Sn Ca Ca O O O O", "tags": "000001011011011100101010101100101100001101100101011011011110000110100100221222121111112221212121122121112212111222111122122112111222222112212211111111111111111111", "positions_angstrom": [[2.89, 8.423, 5.893], [7.888, 6.806, 6.242], [8.286, 2.009, 7.22], [9.665, 8.575, 5.745], [4.387, 8.602, 5.318], [9.017, 4.316, 13.847], [6.776, 9.222, 8.775], [4.167, 3.404, 9.897], [0.201, 4.273, 13.208], [8.072, 8.752, 7.911], [9.261, 1.688, 12.548], [9.73, 7.602, 10.205], [1.938, 3.24, 6.96], [7.254, 0.038, 9.565], [5.949, 5.044, 12.452], [9.283, 6.048, 9.986], [1.843, 8.073, 8.434], [3.144, 2.26, 6.481], [7.235, 5.98, 12.189], [1.388, 6.0, 6.435], [6.083, 1.982, 10.707], [4.971, 0.527, 5.728], [0.558, 8.157, 12.524], [1.742, 9.541, 5.536], [0.011, 5.224, 10.696], [8.966, 5.626, 8.43], [7.88, 5.711, 10.714], [4.741, 5.119, 16.469], [0.643, 9.047, 7.893], [0.4, 2.81, 6.656], [0.464, 1.013, 10.18], [2.182, 4.626, 6.197], [4.317, 7.741, 11.852], [10.353, 6.271, 18.009], [7.006, 9.18, 5.483], [5.868, 2.868, 6.172], [1.496, 6.551, 7.967], [10.315, 5.756, 6.138], [0.442, 8.429, 10.953], [6.14, 8.196, 9.865], [8.16, 8.385, 6.317], [6.814, 0.559, 11.034], [9.932, 1.071, 13.824], [10.125, 0.452, 6.266], [8.85, 5.644, 6.806], [0.239, 10.004, 10.63], [0.329, 9.528, 6.355], [1.838, 8.09, 10.05], [4.987, 1.571, 8.232], [2.072, 1.44, 10.11], [2.089, 5.876, 12.557], [9.874, 1.693, 7.237], [10.265, 1.96, 11.272], [5.793, 9.995, 11.721], [2.157, 7.042, 5.458], [6.898, 7.582, 12.291], [5.73, 8.373, 11.466], [2.107, 3.823, 11.22], [8.513, 5.805, 13.224], [5.635, 9.435, 7.648], [4.702, 1.822, 6.639], [6.578, 3.609, 8.534], [3.113, 8.473, 7.51], [1.011, 4.852, 11.929], [8.534, 3.117, 12.821], [1.97, 3.516, 8.545], [2.561, 2.974, 9.933], [10.328, 1.296, 8.722], [8.047, 4.34, 6.342], [5.52, 2.643, 9.342], [7.188, 3.207, 7.064], [5.518, 9.542, 6.035], [3.547, 2.155, 21.854], [0.046, 0.685, 23.248], [1.548, 7.433, 17.786], [7.042, 2.154, 21.859], [5.291, 4.642, 23.624], [5.297, 7.083, 23.675], [7.095, 9.021, 18.019], [5.298, 9.892, 23.621], [5.038, 1.397, 15.663], [3.822, 4.805, 15.196], [8.838, 8.803, 20.018], [3.446, 9.933, 19.482], [5.137, 8.751, 15.989], [0.115, 4.966, 19.541], [0.043, 4.683, 21.667], [0.041, 7.406, 21.862], [0.051, 9.934, 21.663], [8.796, 0.793, 19.783], [1.799, 9.889, 23.618], [5.409, 7.809, 17.731], [3.544, 4.683, 21.669], [3.47, 4.657, 19.528], [0.044, 2.157, 21.861], [7.24, 4.872, 19.61], [1.716, 8.758, 20.004], [3.544, 7.404, 21.865], [8.792, 4.642, 23.623], [8.881, 6.063, 19.946], [7.048, 7.402, 21.856], [1.673, 2.208, 18.096], [8.737, 7.532, 18.421], [1.79, 3.546, 20.034], [1.798, 1.83, 23.671], [3.547, 0.684, 23.246], [5.109, 1.986, 17.645], [8.79, 7.087, 23.682], [3.489, 3.172, 18.192], [3.405, 8.466, 18.006], [8.791, 3.464, 20.059], [3.55, 9.929, 21.664], [7.045, 5.936, 23.251], [8.793, 3.272, 22.15], [5.392, 3.949, 19.933], [1.511, 6.994, 15.849], [5.586, 3.759, 16.758], [1.786, 0.753, 19.583], [7.043, 0.687, 23.25], [8.794, 8.522, 22.147], [7.07, 1.457, 17.99], [1.792, 4.639, 23.623], [8.798, 9.895, 23.615], [6.816, 6.532, 18.603], [8.892, 2.264, 18.388], [1.794, 8.52, 22.147], [5.932, 6.218, 16.15], [10.394, 0.978, 17.781], [3.393, 0.585, 17.587], [5.292, 1.835, 23.677], [5.293, 3.274, 22.149], [5.297, 8.52, 22.148], [1.788, 7.081, 23.677], [7.045, 9.932, 21.666], [0.04, 5.935, 23.253], [6.945, 10.308, 19.524], [0.095, 3.518, 18.137], [1.795, 3.272, 22.147], [3.541, 5.934, 23.254], [0.018, 8.797, 17.917], [8.792, 1.835, 23.676], [7.045, 4.68, 21.668], [0.055, 10.109, 19.508], [4.13, 5.83, 17.833], [0.636, 0.594, 15.464], [9.999, 7.202, 14.58], [8.047, 0.732, 12.01], [1.941, 6.005, 19.304], [7.831, 5.329, 16.236], [7.969, 4.141, 17.822], [2.41, 9.844, 14.72], [2.637, 7.886, 13.498], [5.124, 0.79, 19.443], [1.531, 4.501, 15.283], [9.714, 4.902, 15.285], [3.933, 10.253, 15.813], [5.552, 3.355, 14.277], [4.023, 5.551, 11.408], [7.552, 4.02, 14.789], [1.7, 2.399, 16.136], [5.253, 8.746, 19.889], [8.5, 7.186, 16.356]]}, "structure_after_r2SCAN": {"cell_angstrom": [10.5, 10.5, 29.0], "elements": "Si O O O O Si Si O O O Si O Si O O Si Si O Si Si O O O O O O O Si O O Si O O O O O O O Si O Si Si O O Si O Si O O O O Si O O O O Si O O O Si O O Si O O Si O O Si Si Si O Hf Hf O O O O O O O O Hf O Hf O O O O O Hf O Hf O Hf O O O O O Hf Hf O O Hf Hf O O O O O Hf Hf O O O O Hf Hf O O O O Hf Hf O O O O Hf Hf O O Hf Hf O Hf Hf O O O Hf O Ca Ca O O Sn O O Ca O Ca O Sn Ca Ca O O O O", "tags": "000001011011011100101010101100101100001101100101011011011110000110100100221222121111112221212121122121112212111222111122122112111222222112212211111111111111111111", "positions_angstrom": [[2.89, 8.423, 5.893], [7.888, 6.806, 6.242], [8.286, 2.009, 7.22], [9.665, 8.575, 5.745], [4.387, 8.602, 5.318], [9.265, 4.452, 13.722], [6.776, 9.222, 8.775], [4.187, 3.419, 9.879], [0.287, 4.064, 13.086], [8.072, 8.752, 7.911], [9.201, 1.846, 12.481], [9.783, 7.626, 10.211], [1.938, 3.24, 6.96], [7.279, 0.016, 9.601], [6.129, 5.023, 12.515], [9.287, 6.092, 9.952], [1.843, 8.073, 8.434], [3.144, 2.26, 6.481], [7.289, 6.047, 12.122], [1.388, 6.0, 6.435], [6.055, 1.977, 10.693], [4.971, 0.527, 5.728], [0.684, 8.474, 12.434], [1.742, 9.541, 5.536], [-0.048, 5.192, 10.658], [8.966, 5.626, 8.43], [7.86, 5.801, 10.636], [4.971, 5.704, 15.743], [0.643, 9.047, 7.893], [0.4, 2.81, 6.656], [0.468, 1.11, 10.172], [2.182, 4.626, 6.197], [4.326, 7.737, 11.86], [10.613, 6.973, 17.58], [7.006, 9.18, 5.483], [5.868, 2.868, 6.172], [1.496, 6.551, 7.967], [10.315, 5.756, 6.138], [0.482, 8.55, 10.861], [6.143, 8.192, 9.856], [8.16, 8.385, 6.317], [6.784, 0.566, 11.033], [9.873, 1.278, 13.778], [10.125, 0.452, 6.266], [8.85, 5.644, 6.806], [0.204, 10.095, 10.537], [0.329, 9.528, 6.355], [1.87, 8.166, 10.031], [4.987, 1.571, 8.232], [2.048, 1.582, 10.226], [1.732, 6.099, 12.631], [9.874, 1.693, 7.237], [10.162, 2.043, 11.187], [5.777, 9.994, 11.716], [2.157, 7.042, 5.458], [6.903, 7.62, 12.285], [5.716, 8.37, 11.445], [2.219, 4.05, 11.218], [8.59, 5.89, 13.111], [5.635, 9.435, 7.648], [4.702, 1.822, 6.639], [6.578, 3.609, 8.534], [3.113, 8.473, 7.51], [0.981, 4.913, 11.884], [8.479, 3.322, 12.678], [1.97, 3.516, 8.545], [2.597, 3.093, 9.958], [10.328, 1.296, 8.722], [8.047, 4.34, 6.342], [5.507, 2.662, 9.33], [7.188, 3.207, 7.064], [5.518, 9.542, 6.035], [3.811, 2.869, 21.363], [0.31, 1.398, 22.756], [1.782, 8.152, 17.429], [7.306, 2.868, 21.367], [5.555, 5.356, 23.132], [5.561, 7.797, 23.183], [7.263, 9.678, 17.488], [5.562, 10.605, 23.129], [5.461, 1.657, 15.23], [3.864, 5.797, 14.546], [9.05, 9.519, 19.515], [3.749, 10.589, 19.001], [5.305, 9.084, 15.366], [0.371, 5.638, 19.061], [0.307, 5.396, 21.175], [0.305, 8.12, 21.37], [0.316, 10.647, 21.171], [9.036, 1.504, 19.307], [2.063, 10.602, 23.126], [5.672, 8.357, 17.172], [3.808, 5.397, 21.177], [3.771, 5.3, 18.992], [0.308, 2.871, 21.369], [7.484, 5.571, 19.159], [1.97, 9.409, 19.455], [3.809, 8.117, 21.373], [9.056, 5.356, 23.131], [9.126, 6.764, 19.458], [7.313, 8.116, 21.364], [1.913, 2.891, 17.687], [8.964, 8.199, 17.936], [2.042, 4.23, 19.519], [2.063, 2.544, 23.179], [3.811, 1.398, 22.754], [5.346, 2.541, 17.082], [9.054, 7.8, 23.19], [3.795, 3.737, 17.773], [3.727, 9.107, 17.493], [9.086, 4.174, 19.569], [3.815, 10.642, 21.172], [7.309, 6.65, 22.76], [9.057, 3.986, 21.658], [5.657, 4.638, 19.472], [1.729, 7.677, 15.513], [5.567, 4.196, 15.879], [2.064, 1.402, 19.113], [7.308, 1.4, 22.758], [9.058, 9.236, 21.655], [7.308, 2.092, 17.505], [2.056, 5.352, 23.131], [9.062, 10.609, 23.123], [7.048, 7.188, 18.105], [9.115, 2.943, 17.902], [2.058, 9.233, 21.655], [6.286, 6.646, 15.499], [10.663, 1.669, 17.365], [3.672, 1.165, 17.082], [5.556, 2.549, 23.185], [5.558, 3.988, 21.658], [5.562, 9.234, 21.656], [2.052, 7.794, 23.185], [7.309, 10.646, 21.174], [0.304, 6.648, 22.761], [7.198, 10.963, 19.02], [0.332, 4.226, 17.61], [2.059, 3.986, 21.655], [3.806, 6.648, 22.762], [0.221, 9.507, 17.434], [9.056, 2.549, 23.185], [7.31, 5.394, 21.176], [0.282, 10.813, 19.026], [4.476, 6.364, 17.215], [0.941, 1.127, 15.144], [10.139, 7.696, 14.24], [7.935, 0.878, 12.082], [2.246, 6.646, 18.78], [8.117, 5.841, 15.793], [8.05, 4.738, 17.42], [2.644, 10.367, 14.324], [2.774, 8.236, 13.463], [5.371, 1.446, 18.946], [1.692, 5.144, 15.081], [9.996, 5.509, 14.943], [4.189, 10.658, 15.38], [6.448, 3.119, 13.804], [3.996, 5.564, 12.303], [8.165, 3.953, 14.945], [1.999, 3.016, 15.738], [5.513, 9.425, 19.447], [8.657, 7.745, 15.949]]}, "run_times": ["melt and quench of 2 cells with the learned potential PET-MAD, 64 runs (162 atoms): 1,901 to 6,134 s each on 4 vCPUs (AMD EPYC, Intel Xeon).", "r²SCAN relaxation, 128 runs (162 atoms): 123 to 1,045 s each on 16 vCPUs (AMD EPYC, Intel Xeon).", "HSE06 single point, 4 runs (162 atoms): 644 to 1,051 s each on 16 vCPUs (Intel Xeon)."]}